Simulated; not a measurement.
{"formula": "CoMn2O6", "space_group": "C2/m", "property": "refractive index and optical absorption", "method": {"name": "r²SCAN+U+rVV10 by independent particles, moved to HSE06's gap, without excitons, local fields, phonons or spin–orbit coupling", "program": "dft", "known_error": "We have no test on magnets, and in our tests on 54 other crystals with direct gaps over 1.2 eV, it missed the refractive index measured below the gap by 3% on average."}, "notes": ["In a magnet one shift for all transitions is crude, and those within an ion's own shell, which colour many such crystals, are missing. Local fields would lower the index and the absorption most for light polarised perpendicular to its layers. In our tests on four layered semiconductors, that index less the one within the layers was 0.2 to 0.6 too high, so a large birefringence may be half the real one, and a small one many times too small or of the wrong sign.", "The onsets share the error of HSE06's gap. In our tests on 44 magnetic insulators of 3d metals, HSE06 missed the measured gap, mostly an edge of absorption, by 0.7 eV on average, and was usually too wide.", "Coordinates of k are in the reciprocal axes of the conventional cell.", "The remaining notes are on the crystal's structure and ground state.", "In our tests on oxides, the gap in r²SCAN with a U missed measured ones by 0.5 eV on average, and was about as often too wide as too narrow.", "r²SCAN+U+rVV10 can choose the wrong magnetic order, or give one to a crystal that really has none."], "caution": "The crystal's structure or ground state is in some doubt; see the notes after the results.", "structure": {"cell": {"a": 12.002, "b": 2.852, "c": 5.5, "beta": 100.34}, "sites": [["Co", "2a", 0, 0, 0], ["Mn", "4i", 0.3341, 0, 0.6689], ["O", "4i", 0.1577, 0, 0.1003], ["O", "4i", 0.1737, 0, 0.5622], ["O", "4i", 0.4931, 0, 0.774]], "relaxed_in": "r²SCAN+U+rVV10 (U = 2.3 eV on Co and 1.7 eV on Mn)", "starting_structure": "a calculated one from the Alexandria database"}, "values": {"refractive_index_at_long_wavelengths": 2.59, "electronic_permittivity": 6.69, "refractive_index_at_589_nm": 2.79, "refractive_index_at_589_nm_by_polarisation": {"at 37° from c": 2.34, "at 47° from a": 2.99, "along b": 3.0}, "birefringence_at_long_wavelengths": 0.56, "birefringence_at_589_nm": 0.66, "abbe_number": 9.2, "onset_of_direct_absorption_at_1_per_μm_eV": 2.95, "onset_above_band_gap_eV": 0.4, "onset_of_direct_absorption_at_10_per_μm_eV": 3.22, "direct_absorption_at_589_nm_per_μm": 0, "efficiency_of_an_ideal_solar_cell_0.5_μm_thick_by_direct_absorption_percent": 4.3}, "ground_state": {"method": "r²SCAN+U+rVV10", "program": "dft", "energy_above_hull_meV_per_atom": 120, "magnetic_order": "ferromagnetic", "kind_of_order_is_decided_in_this_method": false}, "notes_on_the_results": {"notes": ["Every transition is moved up by 1.16 eV, which makes the least direct gap 2.92 eV, as in HSE06. The band gap in HSE06 is 2.55 eV, and without a phonon or the flip of a spin nothing is absorbed between the two.", "The transition across r²SCAN+U+rVV10's least direct gap, at a point near k = (0.03, 0.25, −0.45), is weak: its Kane energy 2|p|²/m is 0.21 eV, as a mean over polarisations. The first transition at that point whose mean Kane energy is 1 eV or more lies 0.66 eV higher.", "Some polarisation reaches 1 per μm at 2.93 eV, and at 3.07 eV all of them do, a spread of 0.14 eV. The first polarisation lies at 28° from a and the last at 44° from a, 72° apart.", "Up to 10 eV, the mean ε₂, smoothed by 0.1 eV, has a peak of 12 at 4.7 eV.", "Sunlight (AM1.5G) offers 5.6 mA/cm² above the band gap of 2.55 eV, of which a film 500 nm thick on a mirror, with no reflection at its front, absorbs 2.1 by direct transitions. With only the radiative loss of a perfect absorber with that gap, a film's efficiency would be 4.3%.", "The remaining notes are on the crystal's structure and ground state.", "The magnetic order is undecided, since the lowest states are too close to rank with confidence.", "The gap depends on the order: in r²SCAN+U+rVV10 and on the same k-points, another state, with opposed spins and no net moment, has a gap that is 0.30 eV wider."]}, "run_times": {"this_property": ["HSE06 single point with band energies (9 atoms, 80 k-points, bands at 7 k-points, spin-polarised): 23 s on 16 vCPUs (AMD EPYC).", "r²SCAN+U+rVV10 single point with independent-particle optics, 2 runs (9 atoms, 640 k-points, spin-polarised): 41 s (1 k-point for the optics, 28 empty bands) and 3.5 min (38 empty bands, k·p interpolation between the k-points) on 16 vCPUs (AMD EPYC).", "Together these used 73 vCPU-minutes."]}}